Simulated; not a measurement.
{"formula": "Sr2AuZnN", "space_group": "P2_1/m", "property": "electric field gradients and quadrupole couplings", "method": {"name": "r²SCAN", "program": "dft", "known_error": "These runs use's own PAW data, which differ from the ground state's."}, "notes": ["The gradients are for atoms at rest. Vzz is the tensor's principal value of largest size. A coupling is the size of eQVzz/h, for the isotope's tabulated quadrupole moment Q (Stone, IAEA, INDC(NDS)-0833, 2021). A site's number counts its element's sites in the structure's order.", "Spin–orbit coupling is left out, which can move the gradients at and beside Au. In our tests it moved some heavy elements' by next to nothing, and Bi's in Bi₂Se₃ by over half."], "caution": "Some of these results are doubtful; see the notes after them.", "structure": {"cell": {"a": 7.187, "b": 4.013, "c": 8.534, "beta": 108.4}, "sites": [["Sr", "2e", 0.1781, 0.25, 0.3768], ["Sr", "2e", 0.1954, 0.25, 0.9616], ["Au", "2e", 0.6864, 0.25, 0.303], ["Zn", "2e", 0.5455, 0.25, 0.7428], ["N", "2e", 0.8247, 0.25, 0.8316]], "relaxed_in": "r²SCAN", "starting_structure": "a calculated one from the Alexandria database"}, "values": {"sites": {"Sr1": {"Vzz_1e21_V_per_m2": 6.3, "asymmetry": 0.06, "isotope": "87Sr", "quadrupole_coupling_size_MHz": 46.5, "highest_NQR_line_MHz": 7.74}, "Sr2": {"Vzz_1e21_V_per_m2": -1.05, "asymmetry": 0.06, "isotope": "87Sr", "quadrupole_coupling_size_MHz": 7.73, "highest_NQR_line_MHz": 1.29}, "Au": {"Vzz_1e21_V_per_m2": 23.8, "asymmetry": 0.84, "Vzz_axis": "at 87° to its shortest bond (to Zn)", "isotope": "197Au", "quadrupole_coupling_size_MHz": 315, "highest_NQR_line_MHz": 175}, "Zn": {"Vzz_1e21_V_per_m2": -15.3, "asymmetry": 0.39, "isotope": "67Zn", "quadrupole_coupling_size_MHz": 45.1, "highest_NQR_line_MHz": 13.2}, "N": {"Vzz_1e21_V_per_m2": 2.21, "asymmetry": 0.11, "isotope": "14N", "quadrupole_coupling_size_MHz": 1.09, "highest_NQR_line_MHz": 0.85}}}, "ground_state": {"method": "r²SCAN", "program": "dft", "energy_above_hull_meV_per_atom": 65, "magnetic_order": "none"}, "notes_on_the_results": {"notes": ["By Löwdin's projections in the DFT code, Au's d orbitals hold 9.74 electrons, and dxy + dx²−y² − (dxz + dyz)/2 − dz² is −0.01, with z along the axis of Vzz. These counts move charge from anions to cations, so they compare only between sites with like neighbours, and to about 0.03 electron. A positive imbalance makes Vzz more positive, but uneven p orbitals, which aren't counted, often outweigh it.", "The gradient at Au is less sure than the known error says. Those of linear gold(I) were 11 to 38% too small, and those of square-planar gold(III) up to 1.9 mm/s off, most of all where the measured one is near zero.", "At Sr1, Sr2, Zn and N, a coarser mesh of k-points may change the gradient by up to a quarter, or by 0.04 × 10²¹ V/m² where it is small.", "Where the asymmetry is near 1, Vzz's sign and axis say little."]}, "run_times": {"this_property": ["r²SCAN single point with electric field gradients (10 atoms, 1,764 k-points): 89 s on 16 vCPUs (Intel Xeon).", "r²SCAN single point with electric field gradients on a coarser k-mesh as a check (10 atoms, 792 k-points): 74 s on 4 vCPUs (Intel Xeon).", "r²SCAN single point (10 atoms, 378 k-points): 17 s on 16 vCPUs (AMD EPYC).", "Together these used 33 vCPU-minutes."]}}